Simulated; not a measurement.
{"step": "SiFCH3* → CH3* + SiF*", "face": "NbSi₂(10-12)", "about": "Part of a network of reactions for the thermal atomic layer deposition of NbSi2 on itself. The slab was cut from the crystal at rev-vdW-DF2's lattice (a = 4.810, c = 6.607 Å), and is 7.6 Å thick, with its lowest 52% of atoms held and Si outermost. In rev-vdW-DF2 it had the lowest surface energy, by only 1 to 3%, of 24 endings of 6 low-index faces that aren't polar, each in its smallest cell, at chemical potentials midway between those of the film's equilibria with its two neighbouring solids. In rev-vdW-DF2's tests of this slab with Cl, CO and an adatom, a finer k-mesh than the energies' moved an energy of adsorption by up to 0.006 eV (0.5%), a wider cell (where the site was the same) by 0.01 eV (1.0%), and more held layers by 0.03 eV (2.5%), where the percentages are of those energies' mean size.", "method": "Plane-wave PAW DFT in our DFT code. rev-vdW-DF2 made the structures and vibrations, from starts that learned potentials proposed, and r²SCAN+rVV10, optB88-vdW and RPBE are single points on those structures. optB88-vdW is close kin to rev-vdW-DF2, so their agreement shows little, and RPBE has no dispersion, so it binds large fragments too weakly. A star marks what is adsorbed. Each fragment is alone in its cell on a clean face, where a film that grows is crowded and rough. Energies are electronic, with no zero-point energy unless they say so. The slab is Nb27Si60, with its lowest 45 atoms held, in a cell of 1.53 nm² by 25 Å, with a dipole correction. Its k-mesh is 2×2 shifted for structures and 3×3 shifted for energies, which are extrapolated from a Gaussian smearing of 0.2 eV. Each energy had a search for lower electronic states. rev-vdW-DF2's also tested for a magnet, and the other methods have spin only where it found one. Wavenumbers are with the slab held still, so by the reduced mass the stretch of a bond to one of its atoms is too low, by up to about half where that atom is much the lighter. Reactants and products are each at their lowest found, and apart, from runs that aren't among those timed here. Atoms count as bonded within 1.22 times the sum of their covalent radii plus 0.1 Å, and hollows of different stacking aren't told apart.", "search": "The learned potential PET-MAD began 18 scans and 40 guesses with the bonds half made, and refined the lowest, which it also tried at 24 other places. Another learned potential climbed from 32 copies of the lowest tops. DFT tried 3 of the lowest paths, and a lower one may exist. Moves between sites and conformers are taken to be faster than the step. One calculator jumped between all these structures, which is the likely cause of any warning on its trajectory's energy.", "known_errors": ["Against 15 barriers of small molecules on Ru, Rh, Ir and NiAl, derived from measurements (three are those of functionals that match molecular beams, one of them RPBE), the mean absolute error was 0.41 eV (46% of the mean size) in rev-vdW-DF2, 0.50 (55%) in r²SCAN+rVV10, 0.35 (39%) in optB88-vdW and 0.16 (18%) in RPBE. On average rev-vdW-DF2 put the 7 from the gas 0.56 eV (77%) too low, the 5 splittings on the surface 0.29 eV (31%) too low and the 3 recombinations 0.28 eV (22%) too high. In rev-vdW-DF2, 29 differences between them of over 0.2 eV (0.87 on average) were 58% off, and 86% had the right sign. So rev-vdW-DF2 missed our pass mark (0.2 eV and 25%, with differences under 50% off and 85% right in sign). RPBE met it. Trends between faces are barely tested. No measured case had a halogen, a precursor or a large ligand, or was on Mo or a silicide.", "A random 162 steps were searched again on PET-MAD alone, about three times as hard and from another seed. In rev-vdW-DF2 its top was over 0.1 eV lower (about 14% of a typical barrier) in 24, and that much higher in 11. Only 10 of the lower ones were converged saddles that lead to the products, and those were at most 0.5 eV lower.", "As a test of the program alone, VASP made r²SCAN+rVV10 single points on the same structures for 1099 steps of smaller fragments without spin. Its barriers differed from our DFT code's by a mean 0.004 eV (0.6% of their mean size), and by at most 0.03."], "outcome": "The top is a saddle that was converged on DFT's forces, with a negative curvature along its mode. DFT relaxations from its two sides gave the structures before and after it. Those could stop at 0.05 eV/Å, so either may be a shelf and no true minimum.", "top_above_the_reactants_eV": {"rev-vdW-DF2": 0.83, "r²SCAN+rVV10": 0.92, "optB88-vdW": 0.95, "RPBE": 1.11, "range": "0.28 eV, 29% of their mean size (0.12 eV without RPBE)"}, "reaction_energy_eV": {"rev-vdW-DF2": -0.49, "r²SCAN+rVV10": -0.57, "optB88-vdW": -0.34, "RPBE": -0.34, "range": "0.23 eV, 53% of their mean size (0.23 eV without RPBE)", "signs": "agree"}, "rates": {"about": "By transition-state theory, at kT/h over the highest in free energy of the top and the two sides, with no tunnelling, diffusion or count of equivalent paths. Where two fragments meet, a constant is per site, and is to be multiplied by both coverages. The adsorbate's atoms vibrate harmonically on a rigid slab, with imaginary modes and those under 50 cm⁻¹ raised to that, which understates the entropy of what is loosely bound.", "°C": [200, 300, 400], "forward": {"rev-vdW-DF2_zero_point_change_to_the_top_eV": -0.04, "rev-vdW-DF2_prefactor_over_the_top_at_300_°C_per_s": "5.8e+11", "log10_rate_constant_per_s": {"rev-vdW-DF2": [3.3, 4.8, 5.8], "r²SCAN+rVV10": [2.3, 4.0, 5.1], "optB88-vdW": [2.0, 3.7, 4.9], "RPBE": [0.4, 2.4, 3.8], "range": [2.9, 2.4, 2.0], "range_without_RPBE": [1.3, 1.1, 0.9]}}, "backward": {"rev-vdW-DF2_zero_point_change_to_the_top_eV": -0.02, "rev-vdW-DF2_prefactor_over_the_top_at_300_°C_per_s": "3.8e+12", "log10_rate_constant_per_s": {"rev-vdW-DF2": [-1.3, 1.1, 2.8], "r²SCAN+rVV10": [-3.1, -0.4, 1.6], "optB88-vdW": [-1.0, 1.4, 3.1], "RPBE": [-2.6, 0.0, 1.9], "range": [2.1, 1.8, 1.5], "range_without_RPBE": [2.1, 1.8, 1.5]}}}, "in_rev-vdW-DF2": {"apart": {"SiFCH3*": "Si to 1 Nb and 1 Si", "CH3*": "C to 1 Nb and 1 Si; H to 1 Nb", "SiF*": "Si to 2 Nb and 3 Si"}, "along_the_path": {"before": {"eV_against_the_top_on_the_structures_mesh": -0.51, "parting_C1–Si5_Å": 1.9, "bonded": "Si to 2 Nb and 1 Si"}, "top": {"eV_against_the_top_on_the_structures_mesh": 0.0, "parting_C1–Si5_Å": 2.52, "bonded": "C to 1 Nb; Si to 2 Nb and 2 Si"}, "after": {"eV_against_the_top_on_the_structures_mesh": -1.26, "parting_C1–Si5_Å": 3.74, "bonded": "C to 1 Si; Si to 2 Nb and 2 Si"}}, "at_the_top": {"bonds_to_the_slab_Å": {"C1–Nb(s)": [2.48], "Si5–Si(s)": [2.49, 2.5], "Si5–Nb(s)": [2.54, 2.65]}, "own_bonds_Å": {"C1–H2": 1.1, "C1–H3": 1.1, "C1–H4": 1.1, "Si5–F6": 1.62}, "bader_charge_e": -0.5, "bader_charges_e": {"C1": -0.45, "H2": -0.0, "H3": 0.01, "H4": 0.0, "Si5": 0.79, "F6": -0.86}, "work_function_eV": {"clean": 4.98, "with_it": 5.01}, "d_band_centre_of_the_bonded_atoms_when_clean_eV": 0.6, "largest_move_of_a_slab_atom_Å": 0.25, "wavenumbers_cm-1": "122i 110 143 160 209 237 262 305 338 577 667 822 1164 1382 1384 2868 2936 2988", "structure_Å": "C1 0.00 0.00 1.34; H2 0.22 -1.08 1.29; H3 0.77 0.45 1.98; H4 -0.96 0.09 1.87; Si5 -0.83 2.20 0.44; F6 -1.15 2.47 2.01; Nb(s) 0.45 0.58 -1.03; Nb(s) -2.54 1.73 -1.53; Si(s) -1.66 4.28 -0.67; Si(s) 1.35 3.08 -0.38"}}, "run_times": ["a search for a fragment's poses with the learned potential PET-MAD (93 atoms): 430 s on 16 vCPUs (AMD EPYC).", "a search for a step's saddles with the learned potential PET-MAD (93 atoms): 1,074 s on 16 vCPUs (AMD EPYC).", "rev-vdW-DF2 search for a saddle and its ends in our DFT code, with the learned potential PET-MAD choosing the steps, 2 runs (93 atoms): 531 to 1,121 s each on 16 vCPUs (AMD EPYC, Intel Xeon).", "rev-vdW-DF2 relaxation of a slab in our DFT code (87 atoms): 33 s on 16 vCPUs (AMD EPYC).", "rev-vdW-DF2 single point on a slab in our DFT code, with a search for lower electronic states, 3 runs (87 to 93 atoms): 16 to 280 s each on 16 vCPUs (AMD EPYC).", "r²SCAN+rVV10 single point on a slab in our DFT code, with a search for lower electronic states, 2 runs (87 to 93 atoms): 89 to 156 s each on 16 vCPUs (AMD EPYC).", "optB88-vdW single point on a slab in our DFT code, with a search for lower electronic states, 2 runs (87 to 93 atoms): 48 to 52 s each on 16 vCPUs (AMD EPYC).", "RPBE single point on a slab in our DFT code, with a search for lower electronic states, 2 runs (87 to 93 atoms): 24 to 41 s each on 16 vCPUs (AMD EPYC).", "searches for saddles and their ends with a learned potential, and not DFT (93 atoms): 24 s on one shared H100.", "rev-vdW-DF2 force constants of an adsorbate by finite differences in our DFT code (93 atoms): 1,983 s on 16 vCPUs (Intel Xeon)."]}